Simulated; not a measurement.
{"formula": "InGa3Sb4", "space_group": "P-43m", "property": "a calculation that gave no result", "of": {"calculation": "a search for hops corrected by DFT", "settings": {"ion": "Sb", "by": "interstitial", "charge": 0, "directions": 1}}, "method": {"name": "a search for hops corrected by DFT, for the crystal as relaxed in r²SCAN+rVV10", "program": "UPET 0.3.1, and the DFT code"}, "notes": ["The remaining notes are on the crystal's structure and ground state.", "With spin–orbit coupling a gap in r²SCAN+rVV10 is usually too narrow, so it needn't be nearer the real one than the gap without."], "caution": "The crystal's structure or ground state is in some doubt; see the notes after the results.", "structure": {"cell": {"a": 6.211}, "sites": [["In", "1a", 0, 0, 0], ["Ga", "3c", 0, 0.5, 0.5], ["Sb", "4e", 0.2583, 0.2583, 0.2583]], "relaxed_in": "r²SCAN+rVV10", "starting_structure": "an ordered model of a disordered alloy, made by putting other elements into a structure from the Materials Project or the Crystallography Open Database and relaxing it with the learned potential PET-OMat"}, "ground_state": {"method": "r²SCAN+rVV10", "program": "dft", "energy_above_hull_meV_per_atom": 14, "magnetic_order": "none"}, "notes_on_the_results": {"notes": ["No barrier is given for interstitial Sb in a neutral cell, since DFT didn't settle the saddle in 10 steps from the learned potential's structure. The search ran in the learned potential PET-MAD, in a supercell of 64 atoms that repeats every 12.4 Å, with the crystal's lattice held. The supercell is neutral, but its interstitial may pass charge to the crystal's bands, and a real one may be charged. As the potential relaxes it in this supercell, without DFT, the interstitial can rest in several forms. Form A is a pair of Sb atoms 2.77 Å apart that share one Sb site. Form B, which is 0.03 eV higher, is at (0.19, 0.37, 0.63), with 1 Ga at 2.50 Å and 2 Sb at 2.78 Å (1 atom of Ga has moved 1.1 Å). Form C, which is 0.49 eV higher, is a pair of Sb atoms 2.76 Å apart that share one Sb site. Form D, which is 0.49 eV higher, is at (0.00, 0.00, 0.50), with 4 Sb at 2.92 Å, 4 Ga at 3.17 Å and 2 In at 3.19 Å. In r²SCAN+rVV10, form B is the lowest, and form A is 0.23 eV higher. Energies are counted from the interstitial's lowest form, and the potential's values, in the same supercell, are in brackets. Those, and the lengths of the hops, come from structures that the potential relaxed and DFT didn't. The interstitial's hops calculated in r²SCAN+rVV10 are one from form A to form A, in which 3 atoms move together, by 1.62, 1.55 and 1.55 Å, with its saddle at 0.83 eV (0.56); one from form A to form D, in which 2 atoms move together, by 1.55 and 1.22 Å, at 0.98 eV (0.62). DFT's steps broke off before they had settled the saddle at 0.98 eV, so that energy is only the last step's, and is no result. For the form that is 0.23 eV higher and the lowest interstitial, DFT's energy is that of a structure which the potential relaxed and DFT didn't. The potential's own energies, on structures that it relaxed and DFT didn't, give 0.56 eV in this supercell. Taken as they stand, DFT's give a path along ⟨110⟩ at 0.83 eV. That figure comes from a run that broke down, so it is no result. For such a defect a potential can be much farther from DFT than for a simple ion in a salt. In the supercell the potential has 0.56 eV for the saddle that limits its own easiest path, and on the same structures, with no atom moved, a second potential, PET-OMat, has 0.53 eV.", "The remaining notes are on the crystal's structure and ground state.", "In r²SCAN+rVV10, a gap as narrow as this crystal's is often half the real one, or less."]}, "run_times": {"this_calculation": ["The learned potential PET-MAD, relaxations and nudged elastic bands for an interstitial's hops (65 atoms, at least 10 paths, minima and saddles relaxed again with 257 atoms): 19 min on 16 vCPUs (Intel Xeon).", "The learned potential PET-MAD, finite-difference Hessian to precondition DFT's steps, 4 runs (65 atoms): 49 to 54 s each on 4 vCPUs (Intel Xeon), summing to 3.4 min.", "r²SCAN+rVV10 single point, 15 runs (65 atoms, 4 k-points, spin-polarised): 31 to 54 s each on 16 vCPUs (AMD EPYC), summing to 12 min.", "Together these used 8.4 vCPU-hours."]}}